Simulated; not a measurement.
{"formula": "BiIn2IrO8", "space_group": "Cmmm", "property": "surface energy and band edges", "of": {"face": "(1 3 0)", "terminations": ["half a plane of O, with 2 O at 0.31 Å, 2 In at 0.42 Å, 2 O at 0.86 Å and BiIr at 1.51 Å beneath it as cut", "2 O, with half a plane of O at 0.58 Å and BiIr at 1.20 Å beneath it as cut"]}, "method": {"name": "r²SCAN on a slab", "program": "dft"}, "notes": ["The cut isn't flat, but goes round some atoms.", "The cut breaks 11.5 In–O (2.15 to 2.19 Å) and 1.4 Bi–O (2.07 Å) bonds per nm², for the two new faces together.", "The slab's two sides differ, so its energy and stress are their means, and any pair of numbers is in the order of the terminations.", "The slab is bare and stoichiometric. A learned potential (PET-OMat) chose its cut.", "The values leave out spin–orbit coupling.", "The remaining notes are on the crystal's structure and ground state.", "The magnetic orders were compared without spin–orbit coupling, which is strong on Ir, and can change which is lowest.", "r²SCAN can choose the wrong magnetic order, or give one to a crystal that really has none."], "caution": "Some of these results are doubtful; see the notes after them.", "structure": {"cell": {"a": 6.732, "b": 6.913, "c": 6.536}, "sites": [["Bi", "2a", 0, 0, 0], ["In", "4l", 0, 0.5, 0.2564], ["Ir", "2d", 0, 0, 0.5], ["O", "4g", 0.3078, 0, 0], ["O", "4h", 0.2855, 0, 0.5], ["O", "8n", 0, 0.1839, 0.2697]], "relaxed_in": "r²SCAN", "starting_structure": "a calculated one from the Alexandria database", "slab": {"atoms": 192, "thickness_A": 17.4, "surface_cell": {"a": 10.67, "b": 13.07, "gamma": 90.0}}}, "values": {"mean_surface_energy_J_per_m2": null, "ionisation_energy_eV": null, "electron_affinity_eV": null}, "ground_state": {"method": "r²SCAN", "program": "dft", "energy_above_hull_meV_per_atom": 8, "magnetic_order": "antiferromagnetic"}, "notes_on_the_results": {"notes": ["As cut, the slab has an electric field inside, from a polar cut or from charge that passes between its sides, and it wasn't relaxed. Another termination of this face needn't have one. Such a field tilts a slab's levels, and makes its energy depend on its thickness. So its figures are unreliable, and none is given as a value.", "The remaining notes are on the crystal's structure and ground state.", "Without a U, the gap in r²SCAN of a compound with moments on an open d shell can be several times too narrow."], "on_the_method": {"known_error": "None applies, since it gives no value."}}, "run_times": {"this_property": ["The learned potential PET-OMat, first guess at the structure, which DFT may not use (24 atoms): 7 s on 4 vCPUs (AMD EPYC).", "The learned potential PET-OMat, screening and relaxations of candidate slabs, 5 runs: from 12 s (at most 96 atoms) to 9.5 min (at most 200 atoms, 5 faces) on 16 vCPUs (AMD EPYC), summing to 24 min.", "r²SCAN relaxation in a fixed cell, 5 runs (spin-polarised, cell with vacuum): from 69 s (72 atoms, 9 k-points, 7 steps) to 21 min (192 atoms, 6 k-points, 8 steps) on 16 vCPUs (Intel Xeon), summing to 38 min.", "r²SCAN single point, 13 runs (spin-polarised): from 17 s (24 atoms, 90 k-points) to 14 min (192 atoms, 9 k-points, cell with vacuum) on 16 vCPUs (Intel Xeon), summing to 55 min.", "r²SCAN single point, 2 runs (192 atoms, 30 k-points, spin-polarised, cell with vacuum): 14 to 16 min each on 32 vCPUs (Intel Xeon).", "r²SCAN single point with band energies, 3 runs (spin-polarised): from 12 s (24 atoms, 54 k-points, bands at 1 k-point) to 26 min (192 atoms, 9 k-points, bands at 12 k-points, cell with vacuum) on 16 vCPUs (Intel Xeon), summing to 30 min.", "r²SCAN single point with band energies (24 atoms, 30 k-points, bands at 1 k-point, spin-polarised): 18 s on 4 vCPUs (Intel Xeon).", "HSE06 single point with band energies (24 atoms, 30 k-points, bands at 4 k-points, spin-polarised): 99 s on 16 vCPUs (Intel Xeon).", "HSE06 single point, 2 runs (4 k-points, spin-polarised, cell with vacuum): 5.8 min (72 atoms) and 34 min (120 atoms) on 16 vCPUs (Intel Xeon).", "Together these used 66 vCPU-hours.", "These runs were for 4 cuts of its faces together."]}}